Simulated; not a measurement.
{"formula": "LiCuO2", "space_group": "C2/m", "property": "phonon spectrum", "method": {"name": "harmonic phonons by finite displacements in r²SCAN", "program": "The DFT code for the forces and phonopy 4.13 for the interpolation, with our own scripts for the force constants and sums", "known_error": "In our tests of r²SCAN on insulators without moments, the highest optical frequency at Γ, without any longitudinal shift, was typically 1.3% from the measured one (91 crystals) and the entropy at 298 K 1.2% (62), with nine in ten within about 6 and 4%, but one soft polar mode was 30% too low."}, "notes": ["The force constants are from frozen waves at 14 distinct wavevectors, on a superlattice that is at least 10 Å across.", "The LO–TO splitting is from Born charges and ε∞ found by perturbation theory with r²SCAN.", "The optical frequencies at Γ are without the shift of the longitudinal modes.", "The sums over the modes are given whether or not the crystal survives to each temperature, and leave out anharmonicity and thermal expansion.", "An instability between the calculated wavevectors could be missed, as could a weak one to a uniform strain.", "The Debye temperature is that of a Debye spectrum with the same mean frequency, and can lie far from the usual one, which rests on the sound waves.", "The dispersion's lines are in the reciprocal axes of the conventional cell, and run from Γ up to the wave that doubles the primitive cell. A point with * is interpolated, which is least sure for the lowest branches, and can make a real mode imaginary. At ζ = 0 the longitudinal modes have their shift for that direction.", "Wavevectors q are in the reciprocal axes of the conventional cell.", "The remaining notes are on the crystal's structure and ground state.", "A real form can lie above another if it is made at high pressure or temperature. DFT can also misrank two forms, as r²SCAN puts rutile above anatase, and hcp Co above bcc.", "In our tests on oxides and fluorides of Cu or Ag that is beyond divalent, the gap in r²SCAN was typically 45 to 65% narrower than HSE06's, which may itself be too wide."], "values": {"has_imaginary_modes": false, "highest_frequency_cm-1": 727, "optical_frequencies_at_gamma_cm-1": [150, 199, 244, 314, 378, 511, 600, 630, 666], "highest_longitudinal_frequency_at_gamma_cm-1": 727, "frequencies_at_zone_boundary_cm-1": {"q = (0, 0, 1/2)": [73, 77, 86, 157, 188, 284, 303, 461, 498, 620, 621, 710], "q = (1, 0, 1/2)": [90, 91, 165, 206, 270, 335, 390, 453, 523, 609, 609, 662], "q = (1, 0, 0)": [112, 122, 148, 205, 278, 328, 368, 393, 510, 597, 629, 682], "q = (1/2, 1/2, 0)": [171, 217, 246, 256, 305, 342, 374, 401, 479, 611, 612, 657], "q = (1/2, 1/2, 1/2)": [180, 207, 263, 274, 305, 333, 367, 411, 493, 611, 611, 642]}, "dispersion_cm-1": {"(ζ, 0, 0)": {"ζ = 0": [0, 0, 0, 150, 199, 246, 372, 458, 511, 600, 630, 670], "ζ = 1/4*": [48, 49, 69, 172, 199, 263, 371, 447, 511, 604, 622, 674], "ζ = 1/2": [85, 90, 119, 200, 220, 301, 366, 420, 510, 609, 615, 679], "ζ = 3/4*": [105, 115, 142, 204, 262, 327, 365, 397, 509, 600, 625, 682], "ζ = 1": [112, 122, 148, 205, 278, 328, 368, 393, 510, 597, 629, 682]}, "(0, ζ, 0)": {"ζ = 0": [0, 0, 0, 150, 237, 244, 314, 378, 511, 630, 666, 727], "ζ = 1/4*": [88, 143, 224, 228, 264, 287, 318, 361, 540, 608, 610, 712], "ζ = 1/2": [168, 211, 261, 277, 300, 347, 369, 394, 478, 602, 623, 655], "ζ = 3/4*": [142, 151, 257, 302, 306, 322, 335, 357, 557, 592, 609, 647], "ζ = 1": [112, 122, 148, 205, 278, 328, 368, 393, 510, 597, 629, 682]}, "(0, 0, ζ)": {"ζ = 0": [0, 0, 0, 150, 199, 244, 315, 493, 511, 600, 630, 694], "ζ = 1/8*": [18, 31, 55, 143, 198, 249, 314, 489, 509, 603, 628, 697], "ζ = 1/4*": [36, 58, 100, 129, 195, 262, 312, 478, 504, 611, 624, 703], "ζ = 3/8*": [54, 79, 96, 145, 190, 276, 307, 466, 500, 617, 622, 708], "ζ = 1/2": [73, 77, 86, 157, 188, 284, 303, 461, 498, 620, 621, 710]}}, "density_of_states": {"bin_width_cm-1": 40, "percent_of_modes": [0, 1, 4, 8, 5, 7, 10, 10, 11, 7, 2, 1, 3, 5, 5, 12, 6, 2, 0]}, "mean_frequency_cm-1": 374, "mean_frequency_by_element_cm-1": {"Li": 320, "Cu": 283, "O": 445}, "debye_temperature_of_the_mean_frequency_K": 717, "widest_gap_cm-1": 15, "branch_groups": [{"branches": 9, "range_cm-1": [0, 569], "kinetic_energy_percent": {"O": 40, "Li": 33, "Cu": 27}}, {"branches": 3, "range_cm-1": [584, 727], "kinetic_energy_percent": {"O": 81, "Cu": 19}}], "zero_point_energy_meV_per_atom": 69.5, "vibrational_free_energy_meV_per_atom": {"50 K": 69, "100 K": 68, "200 K": 61, "298 K": 47, "600 K": -33, "1000 K": -194}, "vibrational_entropy_J_per_K_mol_atoms": {"50 K": 0.7, "100 K": 3.5, "200 K": 10.7, "298 K": 17.4, "600 K": 32.3, "1000 K": 44.4}, "isochoric_heat_capacity_J_per_K_mol_atoms": {"50 K": 1.9, "100 K": 6.7, "200 K": 14.5, "298 K": 18.8, "600 K": 23.0, "1000 K": 24.2}, "isochoric_specific_heat_at_298_K_J_per_g_K": 0.732, "mean_on_site_force_constant_N_per_m": {"Li": 44, "Cu": 438, "O": 220}, "rms_displacement_along_one_axis_at_298_K_Å": {"Li": 0.123, "Cu": 0.073, "O": 0.088}, "rms_displacement_along_one_axis_at_0_K_Å": {"Li": 0.09, "Cu": 0.038, "O": 0.057}, "rms_displacement_by_axis_at_298_K_Å": {"Li": {"a": 0.131, "b": 0.124, "c": 0.112}, "Cu": {"a": 0.085, "b": 0.059, "c": 0.071}, "O": {"a": 0.108, "b": 0.071, "c": 0.08}}}, "structure": {"cell": {"a": 5.722, "b": 2.693, "c": 5.53, "beta": 119.25}, "sites": [["Li", "2a", 0, 0, 0], ["Cu", "2c", 0, 0, 0.5], ["O", "4i", 0.4238, 0, 0.2493]], "relaxed_in": "r²SCAN", "starting_structure": "a calculated one from the Materials Project"}, "ground_state": {"method": "r²SCAN", "program": "dft", "energy_above_hull_meV_per_atom": 26, "magnetic_order": "none"}, "notes_on_the_results": {"notes": ["The zone's boundary is listed only where a wave doubles the cell. The softest mode there has 85% of its kinetic energy on O and 15% on Li, and moves the atoms mostly along a. O moves furthest.", "The remaining notes are on the crystal's structure and ground state.", "The crystal lies 26 meV per atom above another structure of this formula, one from OQMD in space group P2_1/c."]}, "run_times": {"this_property": ["r²SCAN single point, 13 runs (4 atoms, 1,536 k-points): 15 to 21 s each on 4 vCPUs (AMD EPYC), summing to 4.2 min.", "r²SCAN single point, 68 runs: from 9 s (8 atoms, 768 k-points) to 27 s (16 atoms, 384 k-points) on 16 vCPUs (AMD EPYC), summing to 17 min.", "r²SCAN DFPT permittivity and Born charges with their ground state (4 atoms, 675 k-points, further k-points of its own for the field's response): 11 s on 16 vCPUs (AMD EPYC).", "phonopy, phonon spectrum and thermal properties from given force constants (4 atoms): 3 s on 4 vCPUs (AMD EPYC).", "phonopy, phonon density of states from given force constants (4 atoms): 2 s on 4 vCPUs (AMD EPYC).", "phonopy, phonon dispersion from given force constants (4 atoms): 2 s on 4 vCPUs (AMD EPYC).", "Together these used 4.9 vCPU-hours."]}}